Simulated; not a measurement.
{"formula": "ZnIn2Te4", "space_group": "I-4", "property": "an insulator's quasiparticle gap, as photoemission measures it", "method": {"name": "G₀W₀, starting from the crystal as relaxed in r²SCAN+rVV10", "program": "dft", "settings": {"start": "r²SCAN"}, "as_run": ["G₀W₀ from r²SCAN, by the DFT code, on the structure that r²SCAN+rVV10 relaxed in the DFT code, with the screening's full dependence on frequency and without spin–orbit coupling or phonons."], "by_quantity": ["band gap, least direct gap: G₀W₀ from r²SCAN"], "in_general": "One step of many-body perturbation theory corrects a starting functional's band edges for screened exchange and correlation. Excitons, phonons and spin–orbit coupling, which usually lower absorption edges, are left out. Started from r²SCAN it averaged 0.1 eV above 24 simple solids' measured gaps, and started from HSE06 0.3, scattering by 0.2. From r²SCAN, shallow filled d levels left gaps too narrow, by 1.4 eV in CuCl and 0.5 in ZnO, probably partly because our basis is incomplete. The DFT code calculates the quasiparticle levels. Our own scripts extrapolate them in plane waves and k-points, interpolate the corrections onto the crystal's denser bands, and for heavy atoms may estimate spin–orbit coupling from its effect in r²SCAN."}, "notes": ["G₀W₀ from r²SCAN, by the DFT code, on the structure that r²SCAN+rVV10 relaxed in the DFT code, with the screening's full dependence on frequency and without spin–orbit coupling or phonons."], "structure": {"cell": {"a": 6.157, "c": 12.335}, "sites": [["Zn", "2a", 0, 0, 0], ["In", "2b", 0, 0, 0.5], ["In", "2c", 0, 0.5, 0.25], ["Te", "8g", 0.2134, 0.2648, 0.8676]], "relaxed_in": "r²SCAN+rVV10", "starting_structure": "a calculated one from the Materials Project"}, "values": {"band_gap_by_G₀W₀_from_r²SCAN_in_eV": 1.94, "least_direct_gap_by_G₀W₀_from_r²SCAN_in_eV": 1.94, "excess_of_the_least_direct_gap_over_the_band_gap_by_G₀W₀_from_r²SCAN_in_eV": 0}, "notes_on_the_results": {"notes": ["Band gap by G₀W₀: 1.94 eV, direct, at Γ.", "In r²SCAN without rVV10, G₀W₀'s two edge states lie 1.40 eV apart. With bare exact exchange in place of r²SCAN's exchange and correlation they would lie 6.5 eV apart, so screening takes back 4.6 eV. The quasiparticles' weights Z are 0.77 at the top and 0.79 at the bottom.", "Convergence: 64 k-points, with the screening and the empty bands cut off at 100 eV, give an unconverged 1.92 eV. Extrapolating the mesh, from 32 and 64 points, changes that by +0.01 eV. Extrapolating the basis, by runs with harder PAW files and cutoffs of up to 260 eV on a coarser mesh, and by a remainder that is fitted to higher cutoffs in small cells, changes it by +0.01 eV. The numerical error is about ±0.05 eV, mostly from the basis.", "Spin–orbit coupling narrows r²SCAN's gap by 0.27 eV, and with its effect on each edge G₀W₀ would give about 1.67 eV."], "on_the_method": {"caveats": ["The numerical error is about ±0.05 eV, mostly from the basis."], "uncertainty_of_the_calculation": {"band gap": "0.05 eV"}}}, "run_times": {"this_calculation": ["G₀W₀@r²SCAN quasiparticle energies with their ground state, 3 runs (7 atoms): from 25 s (32 k-points, 582 bands, 100 eV screening cutoff) to 56 s (4 k-points, 2,289 bands, 260 eV screening cutoff) on 16 vCPUs (AMD EPYC), summing to 1.8 min.", "G₀W₀@r²SCAN quasiparticle energies with their ground state, 3 runs (7 atoms, 4 k-points): from 14 s (582 bands, 100 eV screening cutoff) to 44 s (1,188 bands, 165 eV screening cutoff) on 4 vCPUs, summing to 84 s.", "r²SCAN+rVV10 single point with band energies (7 atoms, 36 k-points, bands at 11 k-points): 5 s on 4 vCPUs (AMD EPYC 9R45).", "r²SCAN single point, 2 runs (7 atoms): 5 s (36 k-points) and 62 s (200 k-points) on 4 vCPUs.", "r²SCAN single point with band energies, 2 runs (7 atoms, 36 k-points): 14 s (bands at 18 k-points) and 30 s (bands at 62 k-points) on 4 vCPUs.", "r²SCAN+SOC single point with band energies (7 atoms, 36 k-points, with a search for the band edges over many further k-points): 6 s on 16 vCPUs (AMD EPYC).", "Together these used 43 vCPU-minutes."]}}